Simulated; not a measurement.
{"formula": "YFe6In6", "space_group": "Immm", "property": "Bader charges", "method": {"name": "r²SCAN, with Bader's analysis of the density", "program": "our DFT code", "known_error": "In our tests on over 100 crystals, our DFT code's and VASP's mean charges of an element differed by 0.01 e in the median, and by about 0.3 e at most, in perchlorates, where our DFT code's match a calculation with all the electrons."}, "notes": ["Sites are numbered by element in the order of the structure's list, and are given only where an element's atoms differ by 0.05 e or more.", "A Bader charge is not an oxidation state: in a salt it's usually smaller, and in an alloy it also counts how the atoms share the space.", "Our own script averages the atoms' charges, and gives any maximum of the density on a bond between two like atoms of a non-metal or metalloid to those atoms.", "Electrons between the atoms, as in an electride, count as an atom's unless the density has a maximum there.", "The remaining notes are on the crystal's structure and ground state.", "r²SCAN puts the magnetic metals Cr, Fe and Co too low in energy beside many of their compounds, so one that has been made can seem unstable, most of all where that element is among its competing phases.", "r²SCAN can give a metal moments that are too large, or that the real one lacks, and can choose the wrong order."], "structure": {"cell": {"a": 5.318, "b": 9.188, "c": 9.356}, "sites": [["Y", "2a", 0, 0, 0], ["Fe", "4j", 0.5, 0, 0.2402], ["Fe", "8k", 0.25, 0.25, 0.25], ["In", "4g", 0, 0.3422, 0], ["In", "4h", 0, 0.3194, 0.5], ["In", "4i", 0, 0, 0.3281]], "relaxed_in": "r²SCAN", "starting_structure": "a calculated one from the Open Quantum Materials Database"}, "values": {"mean_charges_e": {"Y": 1.57, "Fe": -0.07, "In": -0.19}, "charges_of_unlike_sites_e": {"In1": -0.09, "In2": -0.29, "In3": -0.18}, "mean_basin_volumes_Å3": {"Y": 15.9, "Fe": 14.5, "In": 20.9}}, "ground_state": {"method": "r²SCAN", "program": "our DFT code", "energy_above_hull_meV_per_atom": 100, "magnetic_order": "ferromagnetic"}, "run_times": {"this_property": ["Our DFT code, r²SCAN single point with Bader charges (13 atoms, 384 k-points, spin-polarised): 87 s on 16 vCPUs (Intel Xeon)."]}}